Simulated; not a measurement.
{"formula": "Na3OsBr8", "space_group": "C222", "property": "magnetic ground state among collinear orders", "method": {"name": "r²SCAN+rVV10", "program": "dft", "known_error": "On oxides and halides that come out as metals without a U in our tests, it told rightly whether a magnet has a net moment or is an antiferromagnet in 25 of 44, and gave moments to 32 of 38 that have no magnetic order. Its competing phases and elements may have used any of our builds. Put on one zero, their energies agreed within 0.13 meV per atom in nine of ten, but about one magnetic run in fifty ended in another state."}, "notes": ["The moments are spins alone, and a site's is that within a sphere whose radius is about 0.4 of its atom's shortest bond. That holds only a third to three quarters of a 4d or 5d ion's spin.", "A label such as Br1 counts that element's sites, in the structure's order.", "The values with spin–orbit coupling rest on a further run, with no atom moved and the spins started along c. All the others leave it out.", "Without a U, r²SCAN+rVV10 can turn an insulating oxide or halide with moments into a metal.", "The magnetic orders were compared without spin–orbit coupling, which is strong on Os, and can change which is lowest.", "r²SCAN+rVV10 can give a metal moments that are too large, or that the real one lacks, and can choose the wrong order."], "caution": "Some of these results are doubtful; see the notes after them.", "values": {"magnetic_order": "antiferromagnetic", "kind_of_order_is_decided_in_this_method": false, "net_moment_μB_per_formula_unit": 0.0, "site_moments_μB": {"Os": [1.63, -1.63], "Br1": [0.05, -0.05], "Br2": [0.07, -0.07], "Br3": [0.07, -0.07]}, "with_spin_orbit": {"sizes_of_spin_moments_μB": {"Os": 1.53}, "net_spin_moment_μB_per_formula_unit": 0.14}, "without_it_on_the_same_k_points": {"sizes_of_spin_moments_μB": {"Os": 1.63}, "net_spin_moment_μB_per_formula_unit": 0.0}, "list_of_orders": [{"order": "the ground state's order (spins opposed in all of the Os–Os pairs at 6.70 Å and none at 8.45 Å)", "energy_meV_per_magnetic_atom": -0.3}, {"order": "parallel spins", "energy_meV_per_magnetic_atom": 0}, {"order": "spins opposed in all of the Os–Os pairs at 6.70 Å and all at 8.45 Å", "energy_meV_per_magnetic_atom": 1.8}, {"order": "spins opposed in half of the Os–Os pairs at 6.70 Å and all at 8.45 Å", "energy_meV_per_magnetic_atom": 7.9}]}, "structure": {"cell": {"a": 7.849, "b": 10.825, "c": 8.388}, "sites": [["Na", "2a", 0, 0, 0], ["Na", "4k", 0.25, 0.25, 0.7709], ["Os", "2d", 0, 0, 0.5], ["Br", "4g", 0, 0.263, 0], ["Br", "4h", 0, 0.2285, 0.5], ["Br", "8l", 0.2261, 0.0094, 0.2934]], "relaxed_in": "r²SCAN+rVV10", "starting_structure": "a calculated one from the Alexandria database"}, "ground_state": {"method": "r²SCAN+rVV10", "program": "dft", "energy_above_hull_meV_per_atom": 86}, "notes_on_the_results": {"notes": ["By their coarse meshes of k-points, the list's energies can be several meV off.", "The magnetic order is undecided, since the lowest states are too close to rank with confidence. One of them has a net moment of 3.0 μB per formula unit, and the values are for another. Spins are opposed in all of the Os–Os pairs at 6.69 Å and in none at 7.85 Å. The spins form alternating (010) layers, 5.4 Å apart. With its spins parallel, the net moment is 3.00 μB per formula unit, which counts the spin outside the spheres too.", "This is the lowest state found from 11 collinear starts. The list's distances and energies, per Os, are from rougher runs with fewer k-points, on the structure relaxed from parallel spins. With the two compared states relaxed and with the full k-points, this state lies 3.9 meV per Os below parallel spins. The list leaves out further states, from +8.2 up.", "Spin–orbit coupling takes the ground state's density of states at the Fermi level from 0.40 to 0.59 per eV per atom. So large a change may come from a sharp peak, and is then unreliable."]}}